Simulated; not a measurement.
{"formula": "ScNiBi", "space_group": "F-43m", "property": "refractive index and optical absorption", "method": {"name": "r²SCAN by independent particles, moved to HSE06's gap, without excitons, local fields, phonons or spin–orbit coupling", "program": "dft", "known_error": "In our tests on 54 crystals with direct gaps over 1.2 eV, it missed the refractive index measured below the gap by 3% on average, while Abbe numbers were about a quarter too high, and absorption near the edge was often only half the measured."}, "notes": ["The onsets share the error of HSE06's gap. In our tests on eight compounds of Cr, Fe, Co or Ni without moments, HSE06's gap was always wider than the measured one, by 0.5 to 2.3 eV, about as much as it lay above plain r²SCAN's.", "Coordinates of k are in the reciprocal axes of the conventional cell.", "The remaining notes are on the crystal's structure and ground state.", "Without spin–orbit coupling, the gap in r²SCAN of a compound of Pb, Bi or Po can be far wider than the real one, as it is in PbTe and Bi₂Te₃."], "caution": "Some of these results are doubtful; see the notes after them.", "values": {"refractive_index_at_long_wavelengths": 4.3, "electronic_permittivity": 18.5, "refractive_index_at_589_nm": 4.82, "abbe_number": null, "onset_of_direct_absorption_at_1_per_μm_eV": 1.3, "onset_above_band_gap_eV": 1.04, "onset_of_direct_absorption_at_10_per_μm_eV": 1.33, "direct_absorption_at_589_nm_per_μm": 43, "efficiency_of_an_ideal_solar_cell_0.5_μm_thick_by_direct_absorption_percent": 1.4}, "structure": {"cell": {"a": 6.21}, "sites": [["Sc", "4a", 0, 0, 0], ["Ni", "4c", 0.25, 0.25, 0.25], ["Bi", "4b", 0.5, 0.5, 0.5]], "relaxed_in": "r²SCAN", "starting_structure": "a calculated one from the Materials Project"}, "ground_state": {"method": "r²SCAN", "program": "dft", "energy_above_hull_meV_per_atom": 0, "magnetic_order": "none"}, "notes_on_the_results": {"notes": ["Every transition is moved up by 0.17 eV, which makes the least direct gap 1.30 eV, as in HSE06. The band gap in HSE06 is 0.26 eV, and without phonons nothing is absorbed between the two.", "The transition across r²SCAN's least direct gap, at a point near k = (0.17, 0.06, 0), is allowed: its Kane energy 2|p|²/m is 1.6 eV, as a mean over polarisations. Another strong transition lies only 0.13 eV higher, and isn't counted.", "Up to 8 eV, the mean ε₂, smoothed, has peaks of 22 at 2.4 eV, 17 at 3.7 eV, 17 at 4.4 eV and 15 at 5.1 eV.", "Light of 589 nm lies above the direct gap, so the index there is the real part of a complex one, which we haven't tested and which can change fast with the wavelength. The index doesn't rise from 656 nm to 486, where it is 4.96 and 4.01, so it has no Abbe number.", "Sunlight (AM1.5G) offers 69.0 mA/cm² above the band gap of 0.26 eV, of which a film 500 nm thick on a mirror, with no reflection at its front, absorbs 35.9. With only the radiative loss of a perfect absorber with that gap, a film's efficiency would be 1.4%. That counts only direct absorption. With so indirect a gap a real film also absorbs with a phonon's help, as silicon does, and could be far more efficient.", "Spin–orbit coupling, which is left out, narrows the least direct gap by 0.35 eV, and may move the onsets by as much. A solar cell's efficiency could be far from this one."]}, "run_times": {"this_property": ["HSE06 single point with band energies (3 atoms, 6×6×6 k-mesh, bands at 1 k-point): 16 s on 16 vCPUs (AMD EPYC).", "r²SCAN single point with independent-particle optics, 2 runs (3 atoms, 8×8×8 k-mesh): 4 s (1 k-point for the optics, 16 empty bands) and 9 s (23 empty bands) on 4 vCPUs (AMD EPYC).", "Together these used 5.1 vCPU-minutes."]}}